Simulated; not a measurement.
{"formula": "Zr3Co2RuGa3", "space_group": "P-62m", "property": "magnetic ground state among collinear orders", "method": {"name": "r²SCAN", "program": "dft", "known_error": "On metals of V to Ni other than oxides and halides in our tests, it told rightly whether a magnet has a net moment or is an antiferromagnet in 82 of 96, made strong magnets' net moments 14% too large on average, and gave moments to 13 of 22 that have no magnetic order. Its competing phases and elements may have used any of our builds. Put on one zero, their energies agreed within 0.13 meV per atom in nine of ten, but about one magnetic run in fifty ended in another state."}, "notes": ["The moments are spins alone, and a site's is that within a sphere whose radius is about 0.4 of its atom's shortest bond.", "r²SCAN puts the magnetic metals Cr, Fe and Co too low in energy beside many of their compounds, so one that has been made can seem unstable, most of all where that element is among its competing phases.", "Plain r²SCAN's moments in the antiferromagnetic metals that we tested were about right where the measured ones are large, but 1 to 2 μB too high where those are about 2 μB or less. Plain r²SCAN also gives moments, small or large, to many metals that have no magnetic order."], "caution": "Some of these results are doubtful; see the notes after them.", "structure": {"cell": {"a": 7.126, "c": 3.263}, "sites": [["Zr", "3f", 0.3951, 0, 0], ["Co", "2d", "1/3", "2/3", 0.5], ["Ru", "1a", 0, 0, 0], ["Ga", "3g", 0.7193, 0, 0.5]], "relaxed_in": "r²SCAN", "starting_structure": "a calculated one from the Open Quantum Materials Database"}, "values": {"magnetic_order": "antiferromagnetic", "kind_of_order_is_decided_in_this_method": true, "net_moment_μB_per_formula_unit": 0.0, "site_moments_μB": {"Co": [1.03, -1.03]}, "list_of_orders": [{"order": "the ground state's order (spins opposed in none of the Co–Co pairs at 3.27 Å and all at 4.10 Å)", "energy_meV_per_magnetic_atom": -43}, {"order": "spins opposed in none of the Co–Co pairs at 3.27 Å and 2/3 at 4.10 Å", "energy_meV_per_magnetic_atom": -26}, {"order": "spins opposed in none of the Co–Co pairs at 3.27 Å and 1/3 at 4.10 Å", "energy_meV_per_magnetic_atom": -15.9}, {"order": "parallel spins (0.7 μB on Co)", "energy_meV_per_magnetic_atom": 0}, {"order": "spins opposed in all of the Co–Co pairs at 3.27 Å and all at 4.10 Å (0.5 μB on Co)", "energy_meV_per_magnetic_atom": 32}]}, "ground_state": {"method": "r²SCAN", "program": "dft", "energy_above_hull_meV_per_atom": 26}, "notes_on_the_results": {"notes": ["By their coarse meshes of k-points, the list's energies can be several meV off.", "Spins are parallel out to 3.26 Å, and opposed in all of the Co–Co pairs at 4.11 Å and in all at 5.25 Å. The spins form alternating (100) layers, 2.1 to 4.1 Å apart.", "This is the lowest state found from 11 collinear starts. The list's distances and energies, per Co, are from rougher runs with fewer k-points, on the structure relaxed from parallel spins. With the two compared states relaxed and with the full k-points, this state lies 45 meV per Co below parallel spins. The list leaves out further states, from +26 up."]}}